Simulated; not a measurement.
{"formula": "YPu2I6", "space_group": "C2/m", "property": "Bader charges", "method": {"name": "r²SCAN+rVV10, with Bader's analysis of the density", "program": "our DFT code", "known_error": "In our tests on over 100 crystals, our DFT code's and VASP's mean charges of an element differed by 0.01 e in the median, and by about 0.3 e at most, in perchlorates, where our DFT code's match a calculation with all the electrons."}, "notes": ["Sites are numbered by element in the order of the structure's list, and are given only where an element's atoms differ by 0.05 e or more.", "A Bader charge is not an oxidation state: in a salt it's usually smaller, and in an alloy it also counts how the atoms share the space.", "Our own script averages the atoms' charges, and gives any maximum of the density on a bond between two like atoms of a non-metal or metalloid to those atoms.", "Electrons between the atoms, as in an electride, count as an atom's unless the density has a maximum there.", "The values leave out spin–orbit coupling.", "The remaining notes are on the crystal's structure and ground state.", "A partly filled 5f shell has several states in r²SCAN, and a calculation can end in one that is up to 0.1 eV per atom above the lowest, with another gap and another ranking of the magnetic orders. In our tests, r²SCAN's volumes for metals with moments on plutonium ran from 6% too small to 10% too large.", "The ground state's moments on plutonium are the spins alone, without the orbital moments that spin–orbit coupling brings. The real moments on plutonium, and their order, may be quite different, and in many such metals they vanish.", "DFT can miss strong correlation in the 5f bands of plutonium, so the real states at the Fermi level may be quite different.", "Without a U, r²SCAN+rVV10 can turn an insulating oxide or halide with moments into a metal.", "r²SCAN+rVV10 can give a metal moments that are too large, or that the real one lacks, and can choose the wrong order."], "caution": "The crystal's structure or ground state is in some doubt; see the notes after the results.", "values": {"mean_charges_e": {"Y": 1.8, "Pu": 1.19, "I": -0.7}, "charges_of_unlike_sites_e": {"I1": -0.7, "I2": -0.67, "I3": -0.73}, "mean_basin_volumes_Å3": {"Y": 16.8, "Pu": 25.6, "I": 45.4}}, "structure": {"cell": {"a": 16.702, "b": 4.134, "c": 10.455, "beta": 109.19}, "sites": [["Y", "2a", 0, 0, 0], ["Pu", "4i", 0.317, 0, 0.6399], ["I", "4i", 0.0272, 0, 0.3024], ["I", "4i", 0.3227, 0, 0.3407], ["I", "4i", 0.3595, 0, 0.9705]], "relaxed_in": "r²SCAN+rVV10", "starting_structure": "a calculated one from the Alexandria database"}, "ground_state": {"method": "r²SCAN+rVV10", "program": "our DFT code", "energy_above_hull_meV_per_atom": 29, "magnetic_order": "ferromagnetic", "kind_of_order_is_decided_in_this_method": false}, "notes_on_the_results": {"notes": ["The remaining notes are on the crystal's structure and ground state.", "The magnetic order is undecided, since the lowest states are too close to rank with confidence."]}, "run_times": {"this_property": ["Our DFT code, r²SCAN+rVV10 single point with Bader charges (9 atoms, 288 k-points, spin-polarised): 2.9 min on 16 vCPUs (Intel Xeon)."]}}